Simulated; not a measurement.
{"formula": "LaBiSe3", "space_group": "P2_1/m", "property": "band gap", "method": {"name": "HSE06, without phonons or spin–orbit coupling, but for the values that name the coupling", "program": "dft", "known_error": "In our tests on 56 compounds of Tl, Pb or Bi, HSE06 without spin–orbit coupling missed the measured gap by 0.5 eV on average, and was usually too wide."}, "notes": ["The change that spin–orbit coupling makes to the gap is from HSE06 made self-consistent with it.", "The gap with the coupling is the one to compare with measurement.", "In our tests on 16 gaps under 4 eV, HSE06 with the coupling was 0.2 eV narrower than measured on average, and it can be 1 eV narrower in an ionic crystal.", "Coordinates of k are in the reciprocal axes of the conventional cell."], "values": {"band_gap_eV": 1.47, "gap_type": "direct", "valence_top_at": "zone-boundary point k = (0.5, 0, 0)", "conduction_bottom_at": "zone-boundary point k = (0.5, 0, 0)", "least_direct_gap_eV": 1.47, "band_gap_with_spin_orbit_eV": 0.79, "least_direct_gap_with_spin_orbit_eV": 0.79}, "structure": {"cell": {"a": 8.231, "b": 4.204, "c": 8.463, "beta": 93.28}, "sites": [["La", "2e", 0.1234, 0.25, 0.2831], ["Bi", "2e", 0.6529, 0.25, 0.1642], ["Se", "2e", 0.1173, 0.25, 0.899], ["Se", "2e", 0.611, 0.25, 0.821], ["Se", "2e", 0.8148, 0.25, 0.4718]], "relaxed_in": "r²SCAN+rVV10", "starting_structure": "a calculated one from the Alexandria database"}, "ground_state": {"method": "r²SCAN+rVV10", "program": "dft", "energy_above_hull_meV_per_atom": 43, "band_gap_eV": 1.23, "band_gap_with_spin_orbit_eV": 0.6, "magnetic_order": "none"}, "notes_on_the_results": {"notes": ["The remaining notes are on the crystal's structure and ground state.", "Another structure of this formula, one from Alexandria in space group Pnma, lies 22 meV per atom below the crystal."]}, "run_times": {"this_property": ["HSE06 single point with band energies, 2 runs (10 atoms, bands at 2 k-points): 11 s (12 k-points) and 34 s (72 k-points) on 16 vCPUs (AMD EPYC).", "HSE06+SOC single point with band energies (10 atoms, 12 k-points, bands at 2 k-points): 70 s on 16 vCPUs (AMD EPYC).", "Together these used 31 vCPU-minutes."]}}